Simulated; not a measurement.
{"formula": "AlVTe2O8", "space_group": "P2_1/c", "property": "relaxed structure and ground state", "method": {"name": "PBE+D3", "program": "dft", "in_general": "The crystal is relaxed with density functional theory in a plane-wave PAW code, using PBE+D3, with spin. That is PBE, a GGA functional, with the D3(BJ) correction for dispersion forces. DFT starts from a learned potential's guess (PET-MAD or PET-OMat) where that lies near the starting structure, and from the starting structure too where the guess goes far. A few collinear magnetic orders are tried wherever a moment survives, and the relaxation keeps the starting symmetry unless such an order lowers it. All this is at 0 K, for perfectly ordered crystals, without zero-point energy, spin–orbit coupling or a Hubbard U."}, "structure": {"cell": {"a": 7.919, "b": 4.837, "c": 17.635, "beta": 113.16}, "sites": [["Al", "4e", 0.0105, 0.2442, 0.1755], ["V", "4e", 0.2779, 0.2274, 0.4284], ["Te", "4e", 0.2062, 0.668, 0.0682], ["Te", "4e", 0.3336, 0.7412, 0.7798], ["O", "4e", 0.0336, 0.0863, 0.5791], ["O", "4e", 0.1009, 0.0463, 0.9028], ["O", "4e", 0.0997, 0.5598, 0.2512], ["O", "4e", 0.2208, 0.5671, 0.8619], ["O", "4e", 0.2316, 0.0668, 0.2114], ["O", "4e", 0.3373, 0.1101, 0.5333], ["O", "4e", 0.3776, 0.5993, 0.1804], ["O", "4e", 0.451, 0.1216, 0.9177]], "relaxed_in": "PBE+D3", "starting_structure": "a measured one from the Crystallography Open Database", "before_relaxation": {"space_group": "P2_1/c", "cell": {"a": 7.935, "b": 4.841, "c": 17.697, "beta": 112.86}, "sites": [["Al", "4e", 0.0121, 0.2488, 0.1756], ["V", "4e", 0.2713, 0.2241, 0.4285], ["Te", "4e", 0.2065, 0.6642, 0.0697], ["Te", "4e", 0.3295, 0.7344, 0.7791], ["O", "4e", 0.0339, 0.0806, 0.5798], ["O", "4e", 0.0967, 0.0465, 0.9007], ["O", "4e", 0.0995, 0.5707, 0.2507], ["O", "4e", 0.2224, 0.5689, 0.8616], ["O", "4e", 0.2324, 0.0759, 0.2144], ["O", "4e", 0.3317, 0.1088, 0.534], ["O", "4e", 0.3723, 0.6117, 0.1797], ["O", "4e", 0.4444, 0.1263, 0.9202]]}}, "values": {"volume_Å3_per_atom": 12.94, "density_g_per_cm3": 4.93, "formation_energy_eV_per_atom": -1.837, "band_gap_eV": 2.6, "least_direct_gap_eV": 2.62, "magnetic_order": "none"}, "measured": ["Measured at 298 K: a = 7.935 Å, b = 4.841 Å, c = 17.697 Å and β = 112.86° (Bae et al., Inorganic Chemistry, 2016; COD 4344686). The relaxed volume is 0.8% smaller. In the measured cell, the relaxed fractional coordinates put every atom within 0.09 Å of its measured place."], "notes_on_the_results": {"notes": ["Relaxed AlVTe₂O₈: space group P2_1/c, 48 atoms in the primitive cell, 12.94 Å³ per atom, 4.93 g/cm³", "Neighbours: Al has 6 O at 1.82 to 2.03 Å [AlO₆ octahedron, uneven bonds, angles 81 to 100°]. V has 4 O at 1.63 to 1.81 Å [VO₄ tetrahedron, uneven bonds]. Te1 has 3 O (1 at 1.90 and 2 at 1.94 Å) [TeO₃ trigonal pyramid]. Te2 has 4 O at 1.89 to 2.15 Å. O1 and O5 have 1 Te at 1.89 to 1.90 Å and 1 Al at 1.82 to 1.96 Å (Te–O–Al 132 to 135°). O2 has 1 V at 1.69 Å and 1 Al at 1.92 Å (V–O–Al 140°). O3 has 2 Al at 1.97 and 2.03 Å and 1 Te at 1.97 Å. O4 has 1 V at 1.79 Å, 1 Al at 1.92 Å (V–O–Al 124°) and 1 Te at 2.15 Å. O6 has 1 V at 1.81 Å and 1 Te at 1.94 Å (V–O–Te 126°). O7 has 2 Te at 1.94 and 2.07 Å (121° apart). O8 has 1 V at 1.63 Å. The shortest Al–V distance is 3.28 Å and Al–Al 3.62 Å.", "The strongest bonds, judged by their lengths, form layers, and the shortest contact between those is Te–O at 2.68 Å.", "Formation energy: −1.837 eV per atom, from fcc Al (space group Fm-3m), bcc V (space group Im-3m), trigonal Te (space group P3_121) and O₂ molecules.", "Magnetism: no moments survive from a start with parallel spins.", "Band gap (PBE+D3): 2.60 eV, indirect, from a point near k = (0.34, 0, −0.46) to the zone-boundary point k = (0.5, 0, 0). At their nearest, the two edges' k-points lie 0.20 Å⁻¹ apart. The least direct gap is 2.62 eV, at a point near k = (0.43, 0, −0.6). Here k is in the reciprocal axes of the conventional cell."]}, "run_times": {"this_calculation": ["The learned potential PET-OMat, first guess at the structure, which DFT may not use (48 atoms): 19 s on 4 vCPUs (AMD EPYC).", "PBE+D3 single point (48 atoms, 16 k-points, spin-polarised): 25 s on 16 vCPUs (AMD EPYC).", "PBE+D3 relaxation, 2 runs (48 atoms): 15 s (70 k-points, 2 steps) and 35 s (16 k-points, 11 steps) on 16 vCPUs (AMD EPYC).", "PBE+D3 single point with band energies, 3 runs (48 atoms, 18 k-points): from 16 s (bands at 30 k-points) to 21 s (bands at 41 k-points) on 16 vCPUs, summing to 54 s.", "s-dftd3, D3 dispersion energies at several volumes (48 atoms): 1 s on 4 vCPUs (Intel Xeon).", "Together these used 36 vCPU-minutes."]}}